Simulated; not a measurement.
{"formula": "RbKB2Br8", "space_group": "R-3", "property": "orbital make-up of the electronic states", "method": {"name": "r²SCAN+rVV10, with Löwdin's projections of the states", "program": "our DFT code", "known_error": "In our tests on 61 crystals, our DFT code and VASP agreed within 0.05 eV on a centre and 1 point on a share nine times in ten, but another choice of orbitals often changes a share by 10 to 60% of itself, and typically moves a centre by 0.1 eV, or by 0.3 for an early metal's d and 0.7 for a metal's p."}, "notes": ["Our DFT code projects the states on free atoms' orbitals, made orthogonal by Löwdin's method, and our own script averages over energy, so counts and shares are approximate.", "A shell's centre is the mean energy of the middle 80% of its filled states, over all its element's atoms, and its marks are the means around their 10% and 90% points. Its count includes its share of the bonds, so a formally empty shell has one too.", "Energies are from the valence-band top, and states are counted down to −17 eV. A shell may have gaps between its marks, so its centre is a mean and needn't be a level. Weight in a distant band can pull a mark far out, and the centre too.", "The shares of the highest filled and the lowest empty state are means over any states that are degenerate with them. Those within 0.3 eV can differ, since a flatter band nearby can outweigh that state.", "These states are calculated without spin–orbit coupling, which would split Br 4p and Rb 4p.", "The remaining notes are on the crystal's structure and ground state.", "The gap of a halide in r²SCAN+rVV10 is typically 25 to 35% too narrow, by our tests."], "caution": "Some of these results are doubtful; see the notes after them.", "structure": {"cell": {"a": 6.638, "c": 28.656}, "sites": [["Rb", "3a", 0, 0, 0], ["K", "3b", 0, 0, 0.5], ["B", "6c", 0, 0, 0.2579], ["Br", "6c", 0, 0, 0.3281], ["Br", "18f", 0.0199, 0.4142, 0.4327]], "relaxed_in": "r²SCAN+rVV10", "starting_structure": "a calculated one from the Alexandria database"}, "values": {"filled_shells": {"Rb 4p": {"electrons_per_atom": 6.0, "centre_eV": -9.11, "lower_mark_eV": -9.1, "upper_mark_eV": -9.1}, "K 3p": {"electrons_per_atom": 6.0, "centre_eV": -12.21, "lower_mark_eV": -12.2, "upper_mark_eV": -12.2}, "B 2p": {"electrons_per_atom": 2.2, "centre_eV": null, "lower_mark_eV": null, "upper_mark_eV": -3.3}, "Br 4p": {"electrons_per_atom": 5.3, "centre_eV": -1.56, "lower_mark_eV": -4.3, "upper_mark_eV": -0.2}}, "shares_within_0.3_eV_of_the_valence_band_top_percent": {"Br 4p": 99, "the rest": 1}, "shares_within_0.3_eV_of_the_conduction_band_bottom_percent": {"Br 4p": 32, "B 2p": 4, "the rest": 64}, "shares_of_the_highest_filled_state_percent": {"Br 4p": 100}, "shares_of_the_lowest_empty_state_percent": {"Br 4p": 15, "the rest": 85}}, "ground_state": {"method": "r²SCAN+rVV10", "program": "our DFT code", "energy_above_hull_meV_per_atom": 1, "magnetic_order": "none"}, "notes_on_the_results": {"notes": ["Part of B 2p lies far down, among the s bands, which pull its lower mark down to −14.0 eV, and can pull its centre too, which comes out at −6.23 eV, so neither is given as a value.", "The highest energy at which Rb 4p holds most of the states is −9.09 eV, and the next band begins 2.50 eV above that. The highest energy at which K 3p holds most of the states is −12.19 eV, and the next band begins 3.00 eV above that.", "The rest of the states lies in shells that aren't named, such as most elements' outer s, or in no orbital, as between the atoms. At the conduction-band bottom it is so large that the named shells are a poor description. Most metals' empty p shells aren't projected on, so their neighbours' counts and shares take in part of that weight."]}, "run_times": {"this_property": ["Our DFT code, r²SCAN+rVV10 single point with density of states (12 atoms, 5×5×5 k-mesh, 10×10×10 k-mesh for the density of states): 30 s on 16 vCPUs (Intel Xeon)."]}}